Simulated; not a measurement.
{"formula": "MoTe2", "space_group": "P6_3/mmc", "property": "a dopant's or impurity's charge states, levels and formation energy", "of": {"defect": "interstitial Si"}, "series": ["Guests between the atoms in MoTe2 (P6_3/mmc)", "Si between the atoms in different crystals"], "results": {"r²SCAN+rVV10": {"method": {"name": "r²SCAN+rVV10 supercell at one k-point, searched from several starting structures in PBEsol, corrected for its size, and set against HSE06's band edges, with the energies of the states that are stable or nearly so from a larger supercell of 114 atoms at four k-points", "program": "VASP 6.6.1 for the supercells and the alignment of the band edges, and our DFT code for the host's permittivities, gap in HSE06 and competing phases, with our own scripts for the search, the relaxations and the size correction", "known_error": "As it's run here, against 10 measured levels of interstitials (all in Si or Ge), this method was 0.08 eV off on average, or 7% of the gap (18% at worst), where guessing mid-gap is 27% off. Any that it didn't find in the gap (2) count as at its edge. That passed our mark. The tests of the method as it's run here weren't blind: the calculation, and our rules for which values count, were refined after results on those cases had been seen, though nothing was fitted to them. Formation energies were checked only for 8 interstitial 3d metals in Si, and were 0.43 eV (16%) from measured ones on average, and mostly too low.", "formation_energies": "They are VASP's, all lowered by 0.07 eV, which is our DFT code's difference from it on single points at a charge of 0, each with its own elements. That is because VASP's PAW files here are lighter."}, "values": {"host_band_gap_in_HSE06_eV": 1.19, "stable_charges": [1, 0], "transition_levels": [{"charges": "+1/0", "above_valence_band_eV": 0.1, "below_conduction_band_eV": 1.09}], "formation_energy_with_fermi_level_at_valence_band_top_eV": {"+1": 1.33, "-2": 4.77}, "growth_for_these_energies": {"favours_the_defect": "most", "chemical_potentials_from_elements_at_0_K_eV": {"Si": -0.29}, "in_equilibrium_with": ["elemental Te", "solid MoSi₂ from the Materials Project"]}, "unpaired_electrons": {"+1": 1, "0": 0}}, "bader_charges": {"method": "Bader's partition of r²SCAN+rVV10's density in our DFT code, on VASP's structures and spins, in units of e. They are usually much smaller than formal charges.", "by_the_cell's_charge": {"+1": {"guest": 0.59, "nearest_neighbours": [{"element": "Mo", "count": 3, "mean_charge": 0.46, "in_the_perfect_crystal": 0.68}, {"element": "Te", "count": 6, "mean_charge": -0.26, "in_the_perfect_crystal": -0.34}]}, "0": {"guest": 0.71, "nearest_neighbours": [{"element": "Mo", "count": 3, "mean_charge": 0.41, "in_the_perfect_crystal": 0.68}, {"element": "Te", "count": 6, "mean_charge": -0.29, "in_the_perfect_crystal": -0.34}]}}}, "second_code": {"method": "Our DFT code repeated the stable states in r²SCAN+rVV10 as single points on VASP's structures and spins, with its own PAW files and its own energies of the elements. It then searched each for a lower electronic state, with the spin free and the atoms held. The structures, the band edges, any change in a larger supercell and any hydrogen-like estimate are taken from the first calculation, so those aren't checked.", "levels_above_valence_band": {"(+1/0)": {"VASP_eV": 0.1, "dft_eV": 0.11, "difference_as_percent_of_the_gap": 0.5}}, "formation_energy_from_the_elements_in_mid_gap": {"VASP_eV": 1.21, "dft_eV": 1.14, "difference_as_percent": -5.6}, "search_by_charge": {"+1": "It found no state more than 0.05 eV lower.", "0": "It found no state more than 0.05 eV lower."}}, "g0w0": {"method": "Our DFT code ran G₀W₀ from r²SCAN, without spin–orbit coupling, on the host's own cell, with a k-mesh of 5×5×2, and on the defect's closed shells, with the supercell's 54 sites and one k-point. A closed shell's quasiparticle gives the level with the atoms held, and our own code corrects that for the cell's size, taking its charge as a point. It also adds the change that treating the layers as dielectric slabs makes to r²SCAN+rVV10's level in that cell. VASP's energy of the relaxation that follows is added where an electron leaves, and subtracted where one arrives. A level that takes several electrons at once is the mean of its steps. These levels weren't converged in the cell's size or checked against measurements, and a d or f level can depend strongly on the functional from which G₀W₀ starts.", "host's_gap_eV": 1.09, "levels": {"(+1/0)": {"r²SCAN+rVV10's_level_as_percent_of_HSE06's_gap": 8, "G₀W₀'s_level_above_its_valence_band_eV": -0.02, "as_percent_of_its_gap": -2, "steps": [{"from_charge": 0, "to_charge": 1, "G₀W₀'s_level_with_the_atoms_held_eV": -0.01, "r²SCAN+rVV10's_relaxation_energy_eV": 0.04, "change_in_a_larger_supercell_eV": -0.05}]}}}}, "HSE06": {"method": {"name": "HSE06 supercell at one k-point, with the atoms relaxed from where r²SCAN+rVV10 left them after a search in PBEsol, and corrected for its size, with r²SCAN+rVV10's changes of energy in a larger supercell of 114 atoms at four k-points", "program": "Our DFT code, after the semilocal runs in VASP 6.6.1, with our own scripts for the search, the relaxations and the size correction", "known_error": "As it's run here, against 9 measured levels of interstitials (all in Si or Ge), this method was 0.13 eV off on average, or 12% of the gap (28% at worst), where guessing mid-gap is 26% off. Any that it didn't find in the gap (2) count as at its edge. That missed our pass mark, since it lacked over a fifth of the levels. It gave no value for 1 more. The tests of the method as it's run here weren't blind: the calculation, and our rules for which values count, were refined after results on those cases had been seen, though nothing was fitted to them."}, "values": {"host_band_gap_eV": 1.21, "stable_charges": [0], "transition_levels": []}}, "DD-RSH-CAM": {"method": {"name": "DD-RSH-CAM supercell at one k-point, with the atoms relaxed from where r²SCAN+rVV10 left them after a search in PBEsol, and corrected for its size, with r²SCAN+rVV10's changes of energy in a larger supercell of 114 atoms at four k-points", "program": "Our DFT code, after the semilocal runs in VASP 6.6.1, with our own scripts for the search, the relaxations and the size correction", "known_error": "As it's run here, against 9 measured levels of interstitials (all in Si or Ge), this method was 0.23 eV off on average, or 20% of the gap (54% at worst), and mostly too high, where guessing mid-gap is 26% off. Any that it didn't find in the gap (2) count as at its edge. That missed our pass mark, since it lacked over a fifth of the levels. It gave no value for 1 more. The tests of the method as it's run here weren't blind: the calculation, and our rules for which values count, were refined after results on those cases had been seen, though nothing was fitted to them."}, "values": {"host_band_gap_eV": 1.14, "stable_charges": [0], "transition_levels": []}}}, "formation_energy_from_the_elements_in_mid_gap": {"about": "The guest comes from its element at 0 K, and any atom that it replaces returns to its own, so no compound limits their chemical potentials. The Fermi level is in the middle of HSE06's gap, and each method has its own lowest charge there. The elements have r²SCAN's structures and magnetic orders in each method, but for weak moments and moves worth under 0.05 eV, and any change that r²SCAN found in a larger supercell is added in each. Unless it's noted otherwise, the r²SCAN and rev-vdW-DF2 values are VASP's, shifted by our DFT code's difference from it on single points in r²SCAN. The HSE06 value comes from the same code and supercells as its levels, with no dispersion forces. The rev-vdW-DF2 value comes from single points in VASP on r²SCAN's structures and spins, at each charge within 0.5 eV of the lowest in r²SCAN. HSE06's and rev-vdW-DF2's formation energies haven't been checked against measurements.", "r²SCAN+rVV10": {"program": "VASP, shifted towards our DFT code", "charge": 0, "energy_eV": 1.14}, "HSE06": {"program": "our DFT code", "charge": 0, "energy_eV": 0.78, "by_charge_with_fermi_level_at_valence_band_top_eV": {"0": 0.78}}, "rev-vdW-DF2": {"program": "VASP, shifted towards our DFT code", "charge": 0, "energy_eV": 1.06}, "agreement": {"on_the_sign": "they agree", "spread_eV": 0.36, "spread_as_percent_of_the_mean_size": 36}}, "explaining_quantities": {"about": "These are for the first supercell, and the charges that came out stable, except those whose energy is only an estimate. Each functional relaxes from the last one's structure, and stops once it's predicted to gain under 8 meV more (16 in r²SCAN, after its first step), so distances may be a few hundredths of an Å off its own minimum, or still the last one's. One k-point can split bonds that should be equal, by as much as 6% for a soft centre in a narrow gap, and so a splitting of that size doesn't show a real distortion. A guest's move off its site may be false too. Orbitals are Kohn–Sham ones at the supercell's one k-point, which misses the band edges, and count from that functional's own valence-band top with no correction for the cell's charge, so they aren't transition levels. The nearest atoms needn't all be bonded.", "host_band_edges_on_r²SCAN+rVV10's_structure_with_the_mean_potentials_aligned": {"r²SCAN+rVV10": {"valence_band_top_eV": 0.0, "conduction_band_bottom_eV": 0.86}, "HSE06": {"valence_band_top_eV": -0.25, "conduction_band_bottom_eV": 0.94}}, "host_static_permittivity_in_r²SCAN_principal_values": [8.9, 20.4, 20.4], "r²SCAN+rVV10": {"moments_and_shares": "within VASP's atomic spheres", "by_charge": {"+1": {"no_atom_moved_in_this_functional": true, "nearest_atoms_Å": {"Mo": [2.36, 2.37, 2.37], "Te": [2.73, 2.73, 2.75, 2.76, 2.78, 2.78]}, "largest_move_of_a_host_atom_Å": 0.34, "the_cell's_moment_μB": 1, "moment_on_the_guest_μB": 0.0, "highest_filled_orbital": {"eV": -0.19, "percent_on_the_guest": 0}, "lowest_empty_orbital": {"eV": -0.05, "percent_on_the_guest": 1}}, "0": {"no_atom_moved_in_this_functional": true, "nearest_atoms_Å": {"Mo": [2.35, 2.36, 2.36], "Te": [2.74, 2.75, 2.75, 2.75, 2.75, 2.76]}, "largest_move_of_a_host_atom_Å": 0.32, "the_cell's_moment_μB": 0, "highest_filled_orbital": {"eV": -0.02, "percent_on_the_guest": 1}, "lowest_empty_orbital": {"eV": 1.07, "percent_on_the_guest": 0}}}}, "HSE06": {"moments_and_shares": "Hirshfeld's and Voronoi's, in our DFT code", "by_charge": {"0": {"nearest_atoms_Å": {"Mo": [2.34, 2.35, 2.35], "Te": [2.73, 2.73, 2.73, 2.73, 2.74, 2.74]}, "largest_move_of_a_host_atom_Å": 0.3, "the_cell's_moment_μB": 0, "highest_filled_orbital": {"eV": -0.1, "percent_on_the_guest": 3}, "lowest_empty_orbital": {"eV": 1.45, "percent_on_the_guest": 0}}}}, "DD-RSH-CAM": {"moments_and_shares": "Hirshfeld's and Voronoi's, in our DFT code", "by_charge": {"0": {"nearest_atoms_Å": {"Mo": [2.34, 2.35, 2.35], "Te": [2.73, 2.73, 2.74, 2.74, 2.74, 2.74]}, "largest_move_of_a_host_atom_Å": 0.3, "the_cell's_moment_μB": 0, "highest_filled_orbital": {"eV": -0.06, "percent_on_the_guest": 3}, "lowest_empty_orbital": {"eV": 1.39, "percent_on_the_guest": 0}}}}}, "structure": {"host": {"relaxed_in": "r²SCAN+rVV10", "relaxed_by": "our DFT code", "cell": {"a": 3.542, "c": 14.181}, "sites": [["Mo", "2c", "1/3", "2/3", 0.25], ["Te", "4f", "1/3", "2/3", 0.6235]], "starting_structure": "a measured one from the Crystallography Open Database"}, "defect_in_r²SCAN+rVV10": {"supercell_vectors_Å": [[10.627, 0.0, 0.0], [5.313, 9.203, 0.0], [0.0, 0.0, 14.181]], "the_16_nearest_atoms_from_the_guest_by_charge_Å": {"+1": [["Mo", -0.01, 2.36, 0.0], ["Mo", 2.04, -1.2, 0.0], ["Mo", -2.04, -1.2, 0.0], ["Te", 1.78, 1.02, -1.8], ["Te", 1.78, 1.02, 1.8], ["Te", -1.83, 1.04, -1.77], ["Te", -1.83, 1.04, 1.78], ["Te", 0.0, -2.14, -1.77], ["Te", 0.0, -2.14, 1.77], ["Mo", 3.5, 2.01, 0.0], ["Mo", -3.59, 2.04, 0.0], ["Mo", -0.01, -4.17, 0.0], ["Te", -0.01, 4.17, -1.92], ["Te", -0.01, 4.17, 1.92], ["Te", -3.62, -2.1, -1.91], ["Te", -3.62, -2.1, 1.92]], "0": [["Mo", -2.04, -1.18, 0.0], ["Mo", 2.05, -1.17, 0.0], ["Mo", 0.01, 2.36, 0.0], ["Te", 0.02, -2.1, 1.76], ["Te", 0.02, -2.11, -1.76], ["Te", -1.81, 1.07, 1.76], ["Te", -1.82, 1.08, -1.76], ["Te", 1.83, 1.06, -1.77], ["Te", 1.83, 1.06, 1.77], ["Mo", 3.57, 2.06, 0.0], ["Mo", -3.57, 2.08, 0.0], ["Mo", 0.01, -4.14, 0.01], ["Te", -3.6, -2.08, 1.92], ["Te", -3.6, -2.08, -1.92], ["Te", 3.63, -2.09, 1.9], ["Te", 3.63, -2.09, -1.9]]}}}, "notes": {"on all the methods": ["Charges from +4 to −2 were calculated, in a supercell of 54 atoms whose images lie 10.6 Å apart. There, at one mean-value k-point, away from Γ, VASP relaxed 81 defect structures with PBEsol, and then, with r²SCAN+rVV10, the best at each charge that the defect held. A relaxation stops, often at its first step in the second functional, once it is predicted to gain under 4 meV more in the first or 8 meV in the second (16 after its first step), and that gain is counted. One that runs out of steps may have up to 50 meV left. The size correction (after Kumagai and Oba) uses a static permittivity of 9 to 20 by axis. That correction takes the crystal as uniform, and served for the search's comparisons of sites, structures and spins in PBEsol and r²SCAN+rVV10, and for relaxation energies. For the formation energies and levels it was then replaced, in each functional and supercell, by a like correction for a Gaussian charge in a stack of dielectric slabs, one for each layer, with 0.5 Å of vacuum between them and the same overall permittivities. That includes a dipole across the nearest gap between layers, whose size was matched to the far atoms' potentials. None of the tests against measurements used the slabs. Of the structures in PBEsol, 36 began from random places, at charges of +2, +1 and 0. Where PBEsol left other forms near the best there, the lowest few were relaxed in r²SCAN+rVV10 too. Last, five in PBEsol began from the best structure of a nearby charge. That stage found no clearly lower state that is counted.", "Each layer's mean position in its plane was held, since in a supercell one defect can make whole layers slide, as it couldn't in a large crystal.", "Only its likeliest places and some random ones were calculated, so a lower one may have been missed.", "A guest that takes a host atom's site, and leaves that atom between the others, can count as this defect too, but the search often misses such forms. The values aren't compared with those of the two as separate defects, which may cost less.", "Only the nearest neighbours are listed, so longer bonds may be left out.", "Every value leaves out spin–orbit coupling, which in r²SCAN+rVV10 hardly changes the host's gap.", "The host was relaxed with its symmetry kept. On a coarser k-mesh that both codes took, VASP's gap with the supercell's PAW files differs from our DFT code's in HSE06 by −0.004 eV (−0.3%), and in DD-RSH-CAM by +0.008 eV (+0.7%).", "DD-RSH-CAM's share of exact exchange comes from the electronic permittivity in r²SCAN, and wasn't made self-consistent. Fitted to the screening in the random-phase approximation on r²SCAN's bands, its inverse range is 1.32 Å⁻¹.", "The search can still miss a lower structure. In 91 settled defects of a random sample, twelve further random starting structures at each charge that they held lowered the least energy at some Fermi level by over 0.1 eV in 11, in r²SCAN's first supercell. The median of those falls was 0.4 eV (17% of the gap), and the largest 1.9 eV. Counting unstable charges too, 27 of 424 states fell by over 0.1 eV. This record's values include no such further random structures.", "To scale any error here, 0.1 eV is 8.4% of this crystal's gap in HSE06. The tests and other runs of ours that the methods' notes cite mostly used earlier builds of the programs."], "on r²SCAN+rVV10": ["Aligned by the mean electrostatic potential, HSE06's valence-band top lies 0.25 eV below r²SCAN+rVV10's, and its conduction-band bottom 0.08 eV above r²SCAN+rVV10's, whose gap is 0.86 eV with the supercell's settings. Unless it is said below, a deep level stays put while those edges move, so its depth changes by that edge's shift.", "With r²SCAN+rVV10, VASP also relaxed the states that are stable or nearly so in a larger supercell, of 114 atoms whose images lie 15.4 Å apart, and corrected them likewise. That changed their energies by −0.19 eV at +1 and −0.24 eV at 0. In that cell they and the perfect crystal were last relaxed with four k-points in place of one, which by itself changed their energies by up to 0.01 eV. One more state was run in that cell, but at a charge of +2, a carrier that was held in the first cell didn't stay localised there by our test, which can be too strict, so its energy is less sure. The results include those changes, while the structures are the first cell's. Any other charge takes the change of the nearest one that was repeated. Counting from the valence-band top, the first cell alone gave (+1/0) at 0.15 eV. A still larger cell might move the formation energy by up to as much again, either way.", "No negative state was found to be stable in the gap (though the crossing (0/−2) lies only 0.48 eV inside the conduction band).", "At a charge of +1, with one unpaired electron and 74% of the atoms' spin on seven Mo, it has 3 Mo at 2.36 Å and 6 Te at 2.73 to 2.78 Å. At a charge of 0, it has 3 Mo at 2.36 Å and 6 Te at 2.75 Å.", "From its element at 0 K, whatever else that would form, it costs 0.29 eV less.", "With the Fermi level at the valence-band top, the formation energy is 3.06 eV at a charge of +4 and 3.86 eV at −1. By these runs those charges are never stable, and in a larger cell the defect may not keep them.", "At a charge of +2, where it isn't stable, the last carriers may be the band's own, which only so small a cell holds near the defect. The level (+1/0) lies inside r²SCAN's own valence band, and would leave the gap if it moved with that edge to HSE06's. The level (+1/0) lies so near the valence-band top that the charge +1 may not be stable.", "The chemical potentials rest on energies at 0 K in r²SCAN+rVV10, by our DFT code, of the elements, the host and any competing phases, each relaxed within its symmetry and searched for lower magnetic states in small cells. Those phases were picked from lists of known and predicted crystals by earlier calculations and learned potentials' estimates, so one may have been missed. Unmeasured cells that seem to be only the host with a little of the guest weren't counted."], "on HSE06": ["Our DFT code then relaxed the perfect cell and six of the defect's structures in HSE06, on the same lattice but without dispersion forces. The perfect cell's atoms moved by up to 0.02 Å, which gained 0.13 eV, and the defect's structures were given the same moves beforehand. The valence-band top and the gap of 1.21 eV are HSE06's by our DFT code for the crystal's own cell, whose atoms were relaxed likewise, but on a k-mesh and with its symmetry kept. That widened the gap by 0.02 eV.", "At each structure's end our DFT code searched for a lower electronic state, with the net spin free. The atoms were held in that search, so it can miss a state that is lower only once they have moved. At a charge of +2 it found a state 0.04 eV lower, with a net moment of 2.0 μB, which isn't counted, since a carrier is in a band or a wide orbital there, which gains too much by exchange with itself in so small a cell.", "With r²SCAN+rVV10, VASP also relaxed the states that are stable or nearly so in a larger supercell, of 114 atoms whose images lie 15.4 Å apart, and corrected them likewise. That changed their energies by −0.19 eV at +1 and −0.24 eV at 0. In that cell they and the perfect crystal were last relaxed with four k-points in place of one, which by itself changed their energies by up to 0.01 eV. One more state was run in that cell, but at a charge of +2, a carrier that was held in the first cell didn't stay localised there by our test, which can be too strict, so its energy is less sure. HSE06 wasn't run in that cell, and its energies at those charges are given the same changes. Any other charge takes the change of the nearest one that was repeated.", "The defect is neutral at every Fermi level, with no level found in the gap. No positive state was found to be stable in the gap (though the crossing (+1/0) lies only 0.06 eV inside the valence band). No negative state was found to be stable in the gap.", "Counting from the valence-band top, the study from r²SCAN+rVV10's energies, in HSE06's gap of 1.19 eV on r²SCAN's structure, has (+1/0) at 0.10 eV.", "At a charge of 0, it has 3 Mo at 2.35 Å and 6 Te at 2.73 Å.", "The defect's own relaxation in HSE06 gained 0.02 eV at +4, 0.02 eV at +2, 0.01 eV at +1, 0.01 eV at 0, 0.02 eV at −1 and 0.02 eV at −2."], "on DD-RSH-CAM": ["Our DFT code then relaxed the perfect cell and six of the defect's structures in DD-RSH-CAM, on the same lattice but without dispersion forces. The perfect cell's atoms moved by up to 0.02 Å, which gained 0.09 eV, and the defect's structures were given the same moves beforehand. The valence-band top and the gap of 1.14 eV are DD-RSH-CAM's by our DFT code for the crystal's own cell, whose atoms were relaxed likewise, but on a k-mesh and with its symmetry kept. That widened the gap by 0.01 eV. DD-RSH-CAM's share of exact exchange falls from 100% at short range to 6% at long range, which is the inverse of the crystal's electronic permittivity, and is half way between at 0.4 Å. Where a band edge is made of d levels whose shell isn't full, DD-RSH-CAM's gap can be far too wide: by 1 to 3 eV in the monoxides from MnO to NiO (Liu et al., 2020, J. Phys.: Condens. Matter 32, 015502). In our tests it is 0.7 eV too wide in TiO₂, whose shell is empty, and in LiCoO₂, whose cobalt has no moment, it is 6.5 eV where HSE06 gives 4.2.", "At each structure's end our DFT code searched for a lower electronic state, with the net spin free. The atoms were held in that search, so it can miss a state that is lower only once they have moved. For the states that count it found none more than 0.03 eV lower.", "With r²SCAN+rVV10, VASP also relaxed the states that are stable or nearly so in a larger supercell, of 114 atoms whose images lie 15.4 Å apart, and corrected them likewise. That changed their energies by −0.19 eV at +1 and −0.24 eV at 0. In that cell they and the perfect crystal were last relaxed with four k-points in place of one, which by itself changed their energies by up to 0.01 eV. One more state was run in that cell, but at a charge of +2, a carrier that was held in the first cell didn't stay localised there by our test, which can be too strict, so its energy is less sure. DD-RSH-CAM wasn't run in that cell, and its energies at those charges are given the same changes. Any other charge takes the change of the nearest one that was repeated.", "The defect is neutral at every Fermi level, with no level found in the gap. No positive state was found to be stable in the gap (though the crossing (+1/0) lies only 0.04 eV inside the valence band). No negative state was found to be stable in the gap.", "Counting from the valence-band top, the study from r²SCAN+rVV10's energies, in HSE06's gap of 1.2 eV, has (+1/0) at 0.10 eV. That puts (+1/0) 1.09 eV below HSE06's conduction-band bottom.", "At a charge of 0, it has 3 Mo at 2.35 Å and 6 Te at 2.74 Å.", "The defect's own relaxation in DD-RSH-CAM gained 0.01 eV at +4, 0.01 eV at +2, 0.01 eV at +1, 0.01 eV at 0, 0.02 eV at −1 and 0.02 eV at −2."]}, "run_times": ["HSE06 single point, with a search for lower states, in our DFT code (54 atoms): 388 s on 8 vCPUs (AMD EPYC).", "HSE06 relaxation, with a search for lower states, in our DFT code, 7 runs (54 to 55 atoms): 198 to 4,759 s each on 8 vCPUs (AMD EPYC, Intel Xeon).", "HSE06 band edges of the host in our DFT code (6 atoms): 5 s on 16 vCPUs (AMD EPYC).", "HSE06 relaxation of the host's own cell in our DFT code (6 atoms): 12 s on 8 vCPUs (AMD EPYC).", "HSE06 band edges of the host in our DFT code (6 atoms): 23 s on 8 vCPUs (Intel Xeon).", "DD-RSH-CAM single point, with a search for lower states, in our DFT code (54 atoms): 519 s on 8 vCPUs (AMD EPYC).", "DD-RSH-CAM relaxation, with a search for lower states, in our DFT code, 7 runs (54 to 55 atoms): 305 to 4,182 s each on 8 vCPUs (AMD EPYC, Intel Xeon).", "DD-RSH-CAM band edges of the host in our DFT code (6 atoms): 8 s on 16 vCPUs (AMD EPYC).", "DD-RSH-CAM relaxation of the host's own cell in our DFT code (6 atoms): 12 s on 8 vCPUs (AMD EPYC).", "DD-RSH-CAM band edges of the host in our DFT code (6 atoms): 22 s on 8 vCPUs (Intel Xeon).", "HSE06 single point of a reference in our DFT code (2 atoms): 7 s on 8 vCPUs (AMD EPYC).", "r²SCAN+rVV10 single point, with a search for lower states, in our DFT code, 3 runs (54 to 55 atoms): 200 to 399 s each on 8 vCPUs (AMD EPYC, Intel Xeon).", "r²SCAN+rVV10 single point of a reference in our DFT code (2 atoms): 3 s on 8 vCPUs (AMD EPYC).", "G₀W₀ of the host in our DFT code (6 atoms): 19 s on 16 vCPUs (AMD EPYC).", "G₀W₀ of a doped supercell in our DFT code (55 atoms): 116 s on 16 vCPUs (AMD EPYC)."]}